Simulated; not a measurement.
{"formula": "RbCo2As2", "space_group": "I4/mmm", "property": "Bader charges", "method": {"name": "r²SCAN, with Bader's analysis of the density", "program": "our DFT code", "known_error": "In our tests on over 100 crystals, our DFT code's and VASP's mean charges of an element differed by 0.01 e in the median, and by about 0.3 e at most, in perchlorates, where our DFT code's match a calculation with all the electrons."}, "notes": ["A Bader charge is not an oxidation state: in a salt it's usually smaller, and in an alloy it also counts how the atoms share the space.", "Our own script averages the atoms' charges, and gives any maximum of the density on a bond between two like atoms of a non-metal or metalloid to those atoms.", "Electrons between the atoms, as in an electride, count as an atom's unless the density has a maximum there."], "values": {"mean_charges_e": {"Rb": 0.76, "Co": 0.12, "As": -0.5}, "mean_basin_volumes_Å3": {"Rb": 25.3, "Co": 12.8, "As": 25.1}}, "structure": {"cell": {"a": 3.757, "c": 14.318}, "sites": [["Rb", "2a", 0, 0, 0], ["Co", "4d", 0, 0.5, 0.25], ["As", "4e", 0, 0, 0.3412]], "relaxed_in": "r²SCAN", "starting_structure": "a calculated one from the Materials Project"}, "ground_state": {"method": "r²SCAN", "program": "our DFT code", "energy_above_hull_meV_per_atom": 0, "magnetic_order": "none"}, "run_times": {"this_property": ["Our DFT code, r²SCAN single point with Bader charges (5 atoms, 1,125 k-points): 14 s on 4 vCPUs (AMD EPYC)."]}}